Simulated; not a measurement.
{"formula": "Ac2GeI2", "space_group": "R-3m", "property": "band gap", "method": {"name": "HSE06, without phonons or spin–orbit coupling, but for the values that name the coupling", "program": "dft", "known_error": "In our tests on 27 semiconductors to which it gave under 1 eV, HSE06 missed the measured gap by 0.2 eV on average."}, "notes": ["The change that spin–orbit coupling makes to the gap is from HSE06 made self-consistent with it.", "In our tests on 16 gaps under 4 eV, HSE06 with the coupling was 0.2 eV narrower than measured on average, and it can be 1 eV narrower in an ionic crystal.", "Coordinates of k are in the reciprocal axes of the conventional cell."], "values": {"band_gap_eV": 0.87, "gap_type": "direct", "valence_top_at": "zone-boundary point k = (0.5, 0, 0.5)", "conduction_bottom_at": "zone-boundary point k = (0.5, 0, 0.5)", "least_direct_gap_eV": 0.87, "band_gap_with_spin_orbit_eV": 0.79, "least_direct_gap_with_spin_orbit_eV": 0.79}, "structure": {"cell": {"a": 4.651, "c": 33.017}, "sites": [["Ac", "6c", 0, 0, 0.3857], ["Ge", "3a", 0, 0, 0], ["I", "6c", 0, 0, 0.2168]], "relaxed_in": "r²SCAN+rVV10", "starting_structure": "a calculated one, made by putting other elements into a structure from the Materials Project or the Crystallography Open Database and relaxing it with the learned potential PET-OMat"}, "ground_state": {"method": "r²SCAN+rVV10", "program": "dft", "energy_above_hull_meV_per_atom": 0, "band_gap_eV": 0.67, "band_gap_with_spin_orbit_eV": 0.59, "magnetic_order": "none"}, "notes_on_the_results": {"notes": ["The conduction bands are as low at the zone-boundary point k = (0, 0.5, 1), to within 0.01 eV.", "The remaining notes are on the crystal's structure and ground state.", "An estimate puts this formula's other structure higher. It rests on a stored DFT result in the DFT code's r²SCAN+D4, shifted by a fit to the scale of the DFT code's r²SCAN+rVV10. Only the shift depends on a structure that a learned potential relaxed."]}, "run_times": {"this_property": ["HSE06 single point with band energies, 2 runs (5 atoms, bands at 2 k-points): 15 s (25 k-points) and 23 s (100 k-points) on 16 vCPUs.", "HSE06+SOC single point with band energies (5 atoms, 25 k-points, bands at 2 k-points): 6.9 min on 32 vCPUs (Intel Xeon).", "Together these used 3.8 vCPU-hours."]}}